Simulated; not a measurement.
{"step": "Rh(EtCp)(chd)* + H* → Rh(chd)* + EtCpH*", "abbreviations": {"EtCpH": "1-ethylcyclopentadiene, C7H10", "EtCp": "ethylcyclopentadienyl, C7H9", "chd": "1,3-cyclohexadiene, C6H8"}, "face": "Rh(211)", "about": "Part of a network of reactions for the thermal atomic layer deposition of Rh on itself. The slab was cut from the crystal at rev-vdW-DF2's lattice (a = 3.811 Å), and is 8.4 Å thick, with its lowest 50% of atoms held. It has (111) terraces three atoms wide, between (100) steps. In rev-vdW-DF2's tests of this slab with Cl, CO and an adatom, a finer k-mesh than the energies' moved an energy of adsorption by up to 0.02 eV (1.3%), a wider cell (where the site was the same) by 0.006 eV (0.4%), and more held layers by 0.03 eV (1.7%), where the percentages are of those energies' mean size. The clean slab has no moment in rev-vdW-DF2, but r²SCAN+rVV10 has a magnetic state that is 2 meV an atom lower, which isn't used.", "method": "Plane-wave PAW DFT in our DFT code. rev-vdW-DF2 made the structures and vibrations, from starts that learned potentials proposed, and r²SCAN+rVV10, optB88-vdW and RPBE are single points on those structures. optB88-vdW is close kin to rev-vdW-DF2, so their agreement shows little, and RPBE has no dispersion, so it binds large fragments too weakly. A star marks what is adsorbed. Each fragment is alone in its cell on a clean face, where a film that grows is crowded and rough. Energies are electronic, with no zero-point energy unless they say so. The slab is Rh120, with its lowest 60 atoms held, in a cell of 1.78 nm² by 27.5 Å, with a dipole correction. Its k-mesh is 2×2 shifted for structures and 2×2 shifted for energies, which are extrapolated from a Gaussian smearing of 0.2 eV. Each energy had a search for lower electronic states. rev-vdW-DF2's also tested for a magnet, and the other methods have spin only where it found one. Wavenumbers are with the slab held still, so by the reduced mass the stretch of a bond to one of its atoms is too low, by up to about half where that atom is much the lighter. Reactants and products are each at their lowest found, and apart, from runs that aren't among those timed here. For a metal complex that any cycle doses, a whole silane, H2, O2, O3 and N2O, that is only among the forms in which it lands from the gas. Atoms count as bonded within 1.22 times the sum of their covalent radii plus 0.1 Å, and hollows of different stacking aren't told apart.", "search": "The learned potential PET-MAD began 64 scans, and refined the lowest. Another learned potential climbed from 32 copies of the lowest tops. DFT tried 1 of the lowest paths, and a lower one may exist. Moves between sites and conformers are taken to be faster than the step. One calculator jumped between all these structures, which is the likely cause of any warning on its trajectory's energy.", "known_errors": ["Against 15 barriers of small molecules on Ru, Rh, Ir and NiAl, derived from measurements (three are those of functionals that match molecular beams, one of them RPBE), the mean absolute error was 0.41 eV (46% of the mean size) in rev-vdW-DF2, 0.50 (55%) in r²SCAN+rVV10, 0.35 (39%) in optB88-vdW and 0.16 (18%) in RPBE. On average rev-vdW-DF2 put the 7 from the gas 0.56 eV (77%) too low, the 5 splittings on the surface 0.29 eV (31%) too low and the 3 recombinations 0.28 eV (22%) too high. In rev-vdW-DF2, 29 differences between them of over 0.2 eV (0.87 on average) were 58% off, and 86% had the right sign. So rev-vdW-DF2 missed our pass mark (0.2 eV and 25%, with differences under 50% off and 85% right in sign). RPBE met it. Trends between faces are barely tested. No measured case had a halogen, a precursor or a large ligand, or was on Mo or a silicide.", "In all 26 whole reactions that were checked against tabulated enthalpies (of metal halides, carbonyls and RuO₄), all four methods put the way from the gaseous precursor to the film too far uphill, by a mean 1.6 to 1.9 eV a molecule (47% to 57% of the mean size). Their spread doesn't show this error, and how it's shared among the steps is unknown.", "A random 162 steps were searched again on PET-MAD alone, about three times as hard and from another seed. In rev-vdW-DF2 its top was over 0.1 eV lower (about 14% of a typical barrier) in 24, and that much higher in 11. Only 10 of the lower ones were converged saddles that lead to the products, and those were at most 0.5 eV lower.", "As a test of the program alone, VASP made r²SCAN+rVV10 single points on the same structures for 1099 steps of smaller fragments without spin. Its barriers differed from our DFT code's by a mean 0.004 eV (0.6% of their mean size), and by at most 0.03."], "outcome": "On the lowest proposed path DFT couldn't converge this step's saddle, so the barrier is only an estimate, which may be too high or too low. The top is no stationary point: DFT relaxed it with its reacting coordinates held where PET-MAD's path was highest, and with springs on any other bond within the adsorbate that was about to part. Its distances from the slab were held too, as a first relaxation slid away from that point or was otherwise unsound. ", "reaction_energy_eV": {"rev-vdW-DF2": -1.31, "r²SCAN+rVV10": -1.3, "optB88-vdW": -1.43, "RPBE": -1.7, "range": "0.40 eV, 28% of their mean size (0.13 eV without RPBE)", "signs": "agree"}, "in_rev-vdW-DF2": {"apart": {"Rh(EtCp)(chd)*": "Rh to 5 Rh; C to 1 Rh (×4); C to 2 Rh", "H*": "H to 2 Rh", "Rh(chd)*": "Rh to 5 Rh; C to 1 Rh (×2)", "EtCpH*": "C to 1 Rh (×4)"}, "at_the_top": {"bonds_to_the_slab_Å": {"Rh1–Rh(s)": [2.46, 2.54, 2.72], "C12–Rh(s)": [2.25, 2.39], "C14–Rh(s)": [2.45], "C18–Rh(s)": [2.21], "C30–Rh(s)": [2.09]}, "own_bonds_Å": {"C2–C6": 1.52, "Rh1–C9": 2.51, "C6–C9": 1.48, "C9–C10": 1.51, "C10–C12": 1.52, "Rh1–C14": 2.34, "C12–C14": 1.5, "Rh1–C16": 2.01, "C9–C16": 1.43, "C14–C16": 1.48, "C18–C20": 1.43, "Rh1–C22": 2.12, "C20–C22": 1.43, "Rh1–H23": 1.88, "C22–H23": 1.18, "C22–C24": 1.52, "C24–C27": 1.53, "C18–C30": 1.46, "C27–C30": 1.52}, "bader_charge_e": -0.18, "bader_charges_e": {"Rh1": 0.19, "C2": -0.0, "C6": 0.06, "C9": -0.07, "C10": 0.0, "C12": -0.16, "C14": -0.14, "C16": -0.1, "C18": -0.12, "C20": -0.03, "C22": -0.16, "C24": 0.03, "C27": 0.04, "C30": -0.09}, "work_function_eV": {"clean": 5.14, "with_it": 4.04}, "d_band_centre_of_the_bonded_atoms_when_clean_eV": -1.69, "largest_move_of_a_slab_atom_Å": 0.25, "wavenumbers_cm-1": "111i 71i 34 61 70 81 99 103 120 156 162 178 187 197 217 239 246 254 311 333 369 382 417 502 523 542 554 617 676 681 706 726 750 760 802 811 816 859 874 879 892 903 912 943 954 959 970 986 995 1014 1029 1055 1066 1073 1073 1109 1141 1168 1175 1178 1218 1228 1249 1249 1269 1296 1300 1306 1328 1342 1365 1378 1399 1403 1405 1408 1429 1443 2208 2510 2686 2725 2738 2800 2802 2843 2857 2921 2929 2949 2957 2987 3002 3018 3038 3055"}}, "notes": ["Whatever has over nine atoms other than H is in a wider cell than the rest. Each energy is taken against its own cell's clean slab."], "doubts": ["Some of these results are doubtful; see the notes after them."], "notes_on_the_results": {"doubts": ["Rh(EtCp)(chd)* has a ring that lies on the slab, and holds its Rh by only one carbon, so it's well on the way to splitting."]}, "run_times": ["a search for a fragment's poses with the learned potential PET-MAD (151 atoms): 2,870 s on 16 vCPUs (Intel Xeon).", "a search for a step's saddles with the learned potential PET-MAD (152 atoms): 5,828 s on 16 vCPUs (AMD EPYC).", "rev-vdW-DF2 search for a saddle and its ends in our DFT code, with the learned potential PET-MAD choosing the steps (152 atoms): 37,877 s on 16 vCPUs (Intel Xeon).", "rev-vdW-DF2 relaxation of a slab in our DFT code (120 atoms): 124 s on 16 vCPUs (AMD EPYC).", "rev-vdW-DF2 single point on a slab in our DFT code, with a search for lower electronic states, 3 runs (120 to 152 atoms): 92 to 938 s each on 16 vCPUs (AMD EPYC, Intel Xeon).", "r²SCAN+rVV10 single point on a slab in our DFT code, with a search for lower electronic states, 2 runs (120 to 152 atoms): 231 to 376 s each on 16 vCPUs (AMD EPYC).", "optB88-vdW single point on a slab in our DFT code, with a search for lower electronic states, 2 runs (120 to 152 atoms): 143 to 150 s each on 16 vCPUs (AMD EPYC).", "RPBE single point on a slab in our DFT code, with a search for lower electronic states, 2 runs (120 to 152 atoms): 76 to 117 s each on 16 vCPUs (AMD EPYC, Intel Xeon).", "searches for saddles and their ends with a learned potential, and not DFT (152 atoms): 43 s on one shared H100.", "rev-vdW-DF2 relaxation of a held top in our DFT code, with the learned potential PET-MAD choosing the steps (152 atoms): 656 s on 16 vCPUs (Intel Xeon).", "rev-vdW-DF2 force constants of an adsorbate by finite differences in our DFT code, 6 runs (152 atoms): 1,360 to 5,722 s each on 16 vCPUs (AMD EPYC, Intel Xeon)."]}